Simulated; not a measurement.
{"formula": "La4Sb2Te", "space_group": "I-42d", "property": "optical response and colour of a metal", "method": {"name": "r²SCAN+rVV10", "program": "dft", "known_error": "In our tests on 21 metals, its reflectance near 633 nm missed the measured one by 4 percentage points in the median, but by 19 to 28 in copper, TiN and AuAl₂, and in an earlier test by 38 in VN."}, "notes": ["The spectrum is that of independent particles, without local fields or spin–orbit coupling. The free electrons' damping isn't calculated, but taken as 0.1 eV. The transitions between bands are smeared by 0.1 eV, and their lifetimes, which would smooth peaks and dips, are left out.", "A reflectance is a flat surface's at normal incidence, and the colour is that of its mirror reflection in daylight. They and ε are means over polarisations. The film is free-standing and has that mean ε, and the sunlight is AM1.5G. The sphere is far smaller than the wavelength, and a value for a range is a mean over photon energy. The dip is the lowest clear local minimum from 390 to 750 nm, and its place is only rough.", "r²SCAN+rVV10 misplaces the f levels of La, so the transitions from or to them are unreliable.", "The lowest plasmon is taken as the first energy at which ε₁ rises through zero with an ε₂ under 2, or under 5 if that zero is sharp. The strongest peak of energy loss can lie far higher. Over 8 eV ε₁ often grazes zero, so the plasmon can be many eV wide, and another zero could have counted. Its energy hasn't been tested against measurement."], "structure": {"cell": {"a": 9.628, "c": 9.681}, "sites": [["La", "16e", 0.073, 0.1793, 0.3057], ["Sb", "8d", 0.3754, 0.25, 0.125], ["Te", "4a", 0, 0, 0]], "relaxed_in": "r²SCAN+rVV10", "starting_structure": "a calculated one from the Alexandria database"}, "values": {"unscreened_plasma_energy_of_free_electrons_eV": 1.86, "polarisation_of_plasmon_and_onset": "none, as they are those of the mean ε", "lowest_plasmon_eV": 13.81, "interband_onset_eV": null, "reflectance_percent": {"450 nm": 32, "550 nm": 25, "633 nm": 27, "650 nm": 33}, "permittivity_at_633_nm": {"ε1": 0.49, "ε2": 4.6}, "dip_in_reflectance": {"wavelength_nm": 590, "reflectance_percent": 20}, "interband_ε2": {"0.5 eV": 54, "0.75 eV": 51, "1 eV": 28, "1.25 eV": 17, "1.5 eV": 11, "2 eV": 4.3, "3 eV": 7.8, "5 eV": 8.2}, "colour_CIELAB": {"L*": 57, "a*": 0, "b*": -10, "C*": 10}, "sunlight_absorbed_by_an_opaque_piece_percent": 53, "daylight_through_a_10_nm_film_percent": 58, "width_of_hyperbolic_range_eV": 0.0, "absorption_of_a_small_sphere_in_water_um2_per_um3": {"400 to 700 nm": 17, "700 to 1350 nm": 11}, "mean_interband_ε2_from_800_to_2500_nm": 31}, "ground_state": {"method": "r²SCAN+rVV10", "program": "dft", "energy_above_hull_meV_per_atom": 36, "magnetic_order": "none"}, "notes_on_the_results": {"notes": ["The free electrons' plasma energy is 1.86 eV (1.8 across c and 1.9 along c). The mean ε₁ first rises through zero at 0.53 eV, but with an ε₂ of 53 that is too damped to count as a plasmon. The lowest zero that is sharp, or has little loss, is the plasmon at 13.81 eV.", "Up to 8 eV, the mean ε₂ of the transitions between bands has a local peak of 12 at 3.6 eV. It is already over 1 at 0.3 eV, the lowest energy that is looked at, so no onset is given. A clear window, in which it stays under 1 just above the plasmon, is looked for only where the plasmon lies under 5 eV.", "At 633 nm, depending on the polarisation, it reflects 26% across c and 30% along c, a contrast of 3 points by the unrounded values.", "Between 0.5 and 5 eV, a small sphere of it in water absorbs with its most prominent peak at 1.86 eV, where its cross-section for each volume is 30 μm² per μm³ and ε is −1.3 + 5.4i for the polarisation that absorbs most. By 5 eV that cross-section has risen further, to 52. The sphere's plasmon needs ε₁ near −3.5 and a small ε₂.", "From 4.09 eV to 4.83 eV, ε₁ is negative for one polarisation and positive for another, and that is the widest of several such stretches. But to count as hyperbolic it has to be larger in size than ε₂ in both, and no such range is 0.05 eV wide. Within that stretch it comes nearest at 4.57 eV, where ε is 0.92 + 9.7i across c and −0.88 + 9.0i along c."]}, "run_times": {"this_property": ["r²SCAN+rVV10 single point with independent-particle optics (14 atoms, 192 k-points, 48-point k-mesh for the optics, 308 bands, k·p interpolation between the k-points): 74 s on 16 vCPUs (AMD EPYC)."]}}